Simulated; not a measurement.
{"fragment": "MoF", "formula": "MoF", "face": "Mo₅Si₃(110)", "about": "Part of a network of reactions for the thermal atomic layer deposition of Mo5Si3 on itself. The slab was cut from the crystal at rev-vdW-DF2's lattice (a = 9.661, c = 4.905 Å), and is 6.8 Å thick, with its lowest 39% of atoms held and Si outermost. In rev-vdW-DF2 it had the lowest surface energy of 18 endings of 3 low-index faces that aren't polar, each in its smallest cell, at chemical potentials midway between those of the film's equilibria with its two neighbouring solids. In rev-vdW-DF2's tests of this slab with Cl, CO and an adatom, a finer k-mesh than the energies' moved an energy of adsorption by up to 0.01 eV (0.7%), a wider cell (where the site was the same) by 0.010 eV (0.5%), and more held layers by 0.11 eV (5.8%), where the percentages are of those energies' mean size.", "method": "Plane-wave PAW DFT. rev-vdW-DF2 made the structures and vibrations, from starts that learned potentials proposed, and r²SCAN+rVV10, optB88-vdW and RPBE are single points on those structures. optB88-vdW is close kin to rev-vdW-DF2, so their agreement shows little, and RPBE has no dispersion, so it binds large fragments too weakly. A star marks what is adsorbed. Each fragment is alone in its cell on a clean face, where a film that grows is crowded and rough. Energies are electronic, with no zero-point energy unless they say so. The slab is Mo30Si24, with its lowest 21 atoms held, in a cell of 1.01 nm² by 22.5 Å, with a dipole correction. Its k-mesh is 2×2 shifted for structures and 3×3 for energies, which are extrapolated from a Gaussian smearing of 0.2 eV. Each energy had a search for lower electronic states. rev-vdW-DF2's also tested for a magnet, and the other methods have spin only where it found one. Free molecules and solids were relaxed in rev-vdW-DF2 too, in cells and meshes of their own, and each method has one cutoff for them and the slab. Atoms count as bonded within 1.22 times the sum of their covalent radii plus 0.1 Å, and hollows of different stacking aren't told apart. Wavenumbers are with the slab held still, so by the reduced mass the stretch of a bond to one of its atoms is too low, by up to about half where that atom is much the lighter.", "search": "The learned potential PET-MAD relaxed 40 starts, which were made by docking it at random sites. It then tried 16 changes to the lowest. Another learned potential relaxed 48 more starts. DFT relaxed 3 of the proposed structures.", "known_errors": ["Against 9 binding energies of H, O and small molecules on Ru, Rh and Ir, derived from measurements, the mean absolute error was 0.33 eV (29% of the mean size) in rev-vdW-DF2, 0.49 (43%) in r²SCAN+rVV10, 0.33 (29%) in optB88-vdW and 0.29 (25%) in RPBE. In rev-vdW-DF2, all of them were too strong. RPBE's error is mostly that of NH₃ and two alkanes, which it binds too weakly or not at all. In rev-vdW-DF2, 7 differences between them of over 0.2 eV (0.61 on average) were 25% off, and 100% had the right sign. So rev-vdW-DF2 missed our pass mark (0.2 eV and 25%, with differences under 50% off and 85% right in sign). Trends between faces are barely tested. No measured case had a halogen, a precursor or a large ligand, or was on Mo or a compound.", "In all 26 whole reactions that were checked against tabulated enthalpies (of metal halides, carbonyls and RuO₄), all four methods put the way from the gaseous precursor to the film too far uphill, by a mean 1.6 to 1.9 eV a molecule (47% to 57% of the mean size). Their spread doesn't show this error, and how it's shared among the steps is unknown.", "A random 75 early fragments were searched again, about three times as hard and from another seed. In rev-vdW-DF2 that found a state over 0.1 eV lower (3% of a mean formation energy) in 6 of them, by at most 0.8 eV. The larger ones among them had had about 50 to 65 starts on PET-MAD, where later ones have 112."], "first_starts_that_became_something_else_on_PET-MAD": {"Mo* + F*": 4}, "formation_energy_eV": {"reaction": "Mo(solid) + HF(g) → MoF* + 0.5 H2(g)", "rev-vdW-DF2": -0.38, "r²SCAN+rVV10": -0.5, "optB88-vdW": -0.47, "RPBE": -0.43, "range": "0.12 eV, 27% of their mean size (0.12 eV without RPBE)", "signs": "agree"}, "in_rev-vdW-DF2": {"bonded": "Mo to 3 Mo and 3 Si", "bonds_to_the_slab_Å": {"Mo1–Si(s)": [2.4, 2.44, 2.44], "Mo1–Mo(s)": [3.04, 3.04, 3.04]}, "own_bonds_Å": {"Mo1–F2": 1.87}, "bader_charge_e": 0.04, "bader_charges_e": {"Mo1": 0.66, "F2": -0.61}, "work_function_eV": {"clean": 4.92, "with_it": 5.3}, "d_band_centre_of_the_bonded_atoms_when_clean_eV": -0.35, "largest_move_of_a_slab_atom_Å": 0.1, "wavenumbers_cm-1": "68 87 151 177 227 638", "poses_and_their_eV_above_it_on_the_structures_mesh": [["Mo to 3 Mo and 3 Si", 0.0], ["Mo to 3 Mo and 3 Si; F to 1 Mo", 0.68]], "structure_Å": "Mo1 0.00 0.00 0.83; F2 0.39 0.43 2.61; Mo(s) -0.61 -0.66 -2.07; Si(s) 1.08 1.16 -0.96; Mo(s) 1.92 -1.51 -0.98; Mo(s) -1.64 1.80 -0.98; Si(s) -2.23 -0.62 0.07; Si(s) -0.45 -2.27 0.07"}, "run_times": ["a search for a fragment's poses with the learned potential PET-MAD (56 atoms): 116 s on 16 vCPUs (Intel Xeon).", "relaxations with a learned potential, and not DFT (56 atoms): 4 s on one shared H100.", "rev-vdW-DF2 relaxation of a slab, 4 runs (54 to 56 atoms): 20 to 153 s each on 16 vCPUs (AMD EPYC, Intel Xeon).", "rev-vdW-DF2 single point on a slab, with a search for lower electronic states, 3 runs (54 to 56 atoms): 14 to 150 s each on 16 vCPUs (AMD EPYC, Intel Xeon).", "r²SCAN+rVV10 single point on a slab, with a search for lower electronic states, 2 runs (54 to 56 atoms): 105 to 182 s each on 16 vCPUs (Intel Xeon).", "optB88-vdW single point on a slab, with a search for lower electronic states, 2 runs (54 to 56 atoms): 19 to 34 s each on 16 vCPUs (AMD EPYC, Intel Xeon).", "RPBE single point on a slab, with a search for lower electronic states, 2 runs (54 to 56 atoms): 16 to 48 s each on 16 vCPUs (AMD EPYC, Intel Xeon).", "rev-vdW-DF2 force constants of an adsorbate by finite differences in the DFT code (56 atoms): 153 s on 16 vCPUs (AMD EPYC)."]}